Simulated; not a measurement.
{"film": "amorphous In–Ga–Zn oxide (In:Ga:Zn = 1:4:1)", "defect": "one H in an oxygen vacancy", "method": "Plane-wave PAW DFT in VASP 6.6.1, with the potentials In_d, Ga_d_GW, Zn, O and H, at 450 eV, in a periodic amorphous cell of about 72 metal atoms, made self-consistent at the one k-point (¼, ¼, ¼). Each run begins with a rough one in PBEsol, which in a charged cell gives a BRMIX warning, as it starts from neutral atoms. Every run is a single point at a structure that r²SCAN relaxed in our DFT code, in a cell that a learned potential had quenched. A defect's structure is a minimum from a search about one site. It needn't be the lowest there, nor its charge the stable one. The cell has one defect for about 100 O, and a uniform background cancels any charge. Its O are matched to the perfect film's by the least movement, which also names any vacant site, and a distance from the defect is from the nearest of that site and its H. r²SCAN and LAK are meta-GGAs, and HSE06 is a screened hybrid. A shift is a core electron's binding energy, as XPS sees it, less its element's mean in the perfect cell. An initial-state shift has no hole, and is that of the depth of r²SCAN's 1s level, for the metals too. A shift with the hole comes from the cost in total energy of taking an electron from one atom's O 1s, In 3d, Ga 2p or Zn 2p shell and out of the cell, while the valence electrons relax, without spin, and the atoms and the other core electrons are held. That cost less the 1s level's depth is set against its mean over eight O, or two atoms of that metal, drawn at random from the perfect cell, and the difference is added to the initial-state shift. A defect's cell is aligned with the perfect one on the levels of the half of the atoms that lie furthest from the defect. The atoms described are any hydroxyl's O, the nearest metal to any H on metal and, where electrons are trapped, the nearby metal or pair of metals whose spheres gain most s electrons in r²SCAN. Beside an H, those must also match the metals that hold the electrons in our DFT code. If that leaves no O or no metal, the most changed one is added, which is that within 4 Å whose 1s level the defect moves most, up or down. In, Ga and Zn count as bonded to O within 2.65, 2.35 and 2.5 Å, and to H within 2.45, 2.2 and 2.25, and H to O within 1.3.", "film's_making": "The film is modelled by 8 cubic, periodic and stoichiometric cells of 174 atoms, with no surface and no hydrogen of their own. A learned potential cooled each from a melt, at 10 K/ps from 1,900 to 700 K, at no pressure. r²SCAN relaxed the cells to zero pressure, though a cube keeps a shear stress of about 1 GPa, and aged them: it put a vacancy (neutral, and +2) or a proton at each O, or a hydride beside each metal atom, relaxed, undid that and relaxed again, and kept any form that was over 0.04 eV lower with no O–O or metal–metal bond. A wider search can still find lower ones. A sputtered or ALD film isn't made so, and its structure may differ.", "known_errors": "An initial-state shift can have the wrong sign beside a defect: in our first 450 or so defects, r²SCAN's hole added 0.4 to 1.0 eV at a hydroxyl, and took 0.3 to 1.0 eV from a metal with trapped electrons, 0.2 ± 0.1 from a hydride's metal and 0.1 ± 0.2 from an O beside a vacancy. Beside a charged defect that was alone, with no free carriers, the shifts would be roughly 0.2 eV higher for each positive charge and lower for each negative one, which can be 100% of them, and that isn't added. The few drawn atoms leave the zero of the shifts with a hole unsure by about 0.04 eV, or 8% of a shift of 0.5 eV. In five defects' cells, a cutoff of 600 eV or four k-points moved r²SCAN's shifts by at most 0.01 eV, or 2% of their mean size. Between gases, such shifts were within about 5% of those of PySCF with all electrons, though each metal had only two or three gases. No larger cell was tried, and no second code has repeated a film.", "lab_check": "Against hydroxyls' measured O 1s shifts in eight crystalline hydroxides and oxyhydroxides, r²SCAN's were 14% (0.16 eV) off on average, mostly too small, which passes our bar of 25%. LAK's and HSE06's were 12% off. In amorphous InGaZnO₄, ZnGa₂O₄ and ZnAl₂O₄, seven separations of O 1s from a metal's line, less the same in that metal's own oxide, were 92% (0.23 eV) off in r²SCAN, which misses that bar, though the sources themselves scatter by 0.1 to 0.3 eV. The shifts of metal–metal bonds in GaSe and InSe had the right sign and were 33% too small, but are too few for a test. No shift at a vacancy or a hydride was checked.", "series": "XPS shifts: single H atoms in oxygen vacancies in amorphous In–Ga–Zn oxide (In:Ga:Zn = 1:4:1)", "cell": {"name": "cell 6, site 145", "atoms_with_no_defect": "In12 Ga48 Zn12 O102", "side_Å": 13.08, "film's_density_g/cm³": 5.53}, "charge": "+1", "hydrogen_is": "H on metal", "metals_about_the_vacant_site_in_the_perfect_film": "Ga3", "atoms_within_4_Å_of_the_defect_or_described_below,_by_their_numbers_in_this_cell,_xyz_in_Å": "the vacant site: -0.54 0.17 -0.19; H 173: 0.00 0.00 0.00; Ga 42: -0.70 -1.52 -0.16; Ga 35: 0.88 0.91 -1.16; O 164: -2.26 -0.89 -0.92; Ga 21: -2.83 0.72 -0.07; O 137: -1.87 2.07 0.84; O 115: 2.68 0.56 0.03; O 106: 0.63 -2.61 -0.80; O 95: 1.08 2.60 -0.45; O 117: -2.55 -0.18 1.81; O 83: 1.28 -0.23 -2.57; O 123: -0.16 1.93 -2.51; O 168: -1.33 -2.73 1.10; O 163: -3.14 1.62 -1.74; Ga 23: 2.50 2.32 0.65; O 172: 1.25 -2.17 2.42; Ga 32: -2.37 1.53 2.58; O 85: 0.43 0.07 3.71; In 9: 0.93 -3.69 1.09", "atoms": [{"line": "O 1s of atom 164", "is": "the most changed O within 4 Å", "neighbours_(and_how_many_O_each_metal_has)": "Ga at 1.85 Å (3 O), Ga at 1.89 Å (4 O), Ga at 1.90 Å (5 O)", "from_the_defect_Å": 2.15, "in_the_perfect_film": "Ga at 1.83 Å (4 O), Ga at 1.88 Å (4 O), Ga at 1.94 Å (6 O)", "moved_from_there_Å": 0.46, "initial-state_shift_in_r²SCAN_eV": 0.48, "of_which_the_change_from_the_perfect_film_eV": 0.72, "shift_with_the_hole_eV": {"r²SCAN": 0.51, "LAK": 0.51, "HSE06": 0.53}}, {"line": "Ga 2p of atom 42", "is": "the nearest metal to an H on metal", "neighbours": "O at 1.84, 1.85 and 1.86 Å; H at 1.67 Å; nearest metal Zn at 2.94 Å", "from_the_defect_Å": 1.67, "in_the_perfect_film": "O at 1.82, 1.85, 1.88 and 1.88 Å; nearest metal Zn at 2.81 Å", "moved_from_there_Å": 0.22, "initial-state_shift_in_r²SCAN_eV": 0.6, "of_which_the_change_from_the_perfect_film_eV": 0.72, "shift_with_the_hole_eV": {"r²SCAN": 0.36, "LAK": 0.37, "HSE06": 0.38}}], "other_atoms_within_4_Å": {"columns": "the atom (and its neighbours), its distance from the defect in Å, its initial-state shift in r²SCAN, and the change in that from the perfect film, in eV", "rows": ["Ga 35 (4 O and 1 H, was 4 O) 1.71 0.59 0.82", "Ga 21 (5 O, was 6 O) 2.35 0.27 0.44", "O 137 (InGa2) 2.53 0.19 0.48", "O 115 (Ga3, was Ga2) 2.74 0.35 0.47", "O 106 (In2Ga) 2.81 -0.06 0.11", "O 95 (Ga3) 2.85 -0.34 0.17", "O 117 (Ga3) 2.85 0.01 0.35", "O 83 (Ga3) 2.88 0.27 0.17", "O 123 (Ga3) 2.94 -0.15 0.24", "O 168 (InGa2Zn) 3.23 0.11 0.14", "O 163 (InGa2) 3.35 -0.39 0.10", "Ga 23 (4 O) 3.48 -0.10 0.22", "O 172 (In3) 3.48 -0.65 0.13", "Ga 32 (4 O) 3.58 0.20 0.28", "O 85 (InGaZn) 3.74 -1.02 0.09", "In 9 (6 O) 3.95 -0.25 0.09"]}, "initial-state_shifts_in_r²SCAN_of_the_cell's_101_O": {"mean_change_from_the_perfect_film_of_the_12_within_4_Å_eV": 0.27, "greatest_eV": {"here": 0.95, "at_the_same_sites_in_the_perfect_film": 0.88}, "number_over_+0.8_eV": {"here": 1, "at_the_same_sites_in_the_perfect_film": 1}}, "rough_addition_to_the_shifts_beside_the_defect_if_it_were_alone,_with_no_background_or_free_carriers,_as_a_point_charge_in_the_film's_calculated_static_permittivity_eV": 0.21, "mean_seconds_for_one_hole_on_16_vCPUs,_with_the_last_two_starting_from_r²SCAN's_orbitals": {"the start in PBEsol": 246, "r²SCAN": 408, "LAK": 408, "HSE06": 2740}, "run_times": ["r²SCAN ground state, with core levels and field gradients, in VASP, 2 runs (174 atoms): 579 to 634 s each on 16 vCPUs (Intel Xeon).", "single points with a core hole in r²SCAN, then LAK, then HSE06, in VASP, 2 runs (174 atoms): 3,698 to 3,910 s each on 16 vCPUs (AMD EPYC, Intel Xeon).", "LAK ground state, with core levels and field gradients, in VASP (174 atoms): 1,302 s on 16 vCPUs (AMD EPYC).", "HSE06 ground state, with core levels and field gradients, in VASP (174 atoms): 2,899 s on 16 vCPUs (AMD EPYC)."]}